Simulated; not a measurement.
{"formula": "NiRh4Zn", "space_group": "C2/m", "property": "band gap", "method": {"name": "HSE06, without phonons or spin–orbit coupling", "program": "dft", "known_error": "In our tests HSE06 closed several narrow gaps, of up to 0.3 eV, and an optical one of 0.75 eV. A zero can also be false where the real crystal has a lower symmetry."}, "notes": ["The remaining notes are on the crystal's structure and ground state.", "r²SCAN can give a metal moments that are too large, or that the real one lacks, and can choose the wrong order."], "structure": {"cell": {"a": 4.59, "b": 7.928, "c": 4.588, "beta": 108.26}, "sites": [["Ni", "2a", 0, 0, 0], ["Rh", "4g", 0, 0.334, 0], ["Rh", "4h", 0, 0.1639, 0.5], ["Zn", "2d", 0, 0.5, 0.5]], "relaxed_in": "r²SCAN", "starting_structure": "a calculated one from the Alexandria database"}, "values": {"band_gap_eV": 0.0}, "ground_state": {"method": "r²SCAN", "program": "dft", "energy_above_hull_meV_per_atom": 72, "band_gap_eV": 0.0, "magnetic_order": "ferromagnetic"}, "notes_on_the_results": {"notes": ["Neither spin has a gap at the Fermi level in HSE06.", "HSE06's result is from a start with a U on the d or f orbitals (but none in the result), which ends 9 meV per atom below the usual start, with no atom moved."]}, "run_times": {"this_property": ["HSE06 single point with band energies, 2 runs (6 atoms, 192 k-points, bands at 15 k-points, spin-polarised): 51 to 92 s each on 16 vCPUs (AMD EPYC).", "HSE06 single point (6 atoms, 192 k-points, spin-polarised): 43 s on 16 vCPUs (AMD EPYC).", "Together these used 50 vCPU-minutes."]}}